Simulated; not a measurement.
{"formula": "SiO2", "space_group": "P3_221", "property": "point defect", "of": {"defect": "Pb on Si's site"}, "method": {"name": "r²SCAN supercell at one k-point, searched from several starting structures in PBEsol, corrected for its size, and set against HSE06's band edges, with the energies of the states that are stable or nearly so from a larger supercell of 162 atoms", "program": "VASP 6.6.1, with our DFT code for the band edges and the permittivity, and pydefect 0.10.1 for the correction", "known_error": "This sort of defect wasn't checked systematically, but donors' levels deeper than 0.1 eV were 0.4 eV from measured ones on average, and anion vacancies' 0.6 eV, and localised holes were up to 0.8 eV too deep; formation energies were 0.5 eV off for Schottky and Frenkel pairs, nearly all in halides, and a like calculation of neutral oxygen vacancies was 0.8 eV off; those tests had no larger supercell."}, "notes": ["Charges from +2 to −2 were calculated, in a supercell of 72 atoms whose images lie 9.8 Å apart. There, at one mean-value k-point, away from Γ, VASP relaxed 23 defect structures with PBEsol, and then, with r²SCAN, the best at each charge that the defect held. A relaxation stops, often at its first step in the second functional, once it is predicted to gain under 4 meV more in the first or 8 meV in the second, and that gain is counted. One that runs out of steps may have up to 50 meV left. The size correction (after Kumagai and Oba) uses a static permittivity of 4.4 to 4.6 by axis.", "An electron that might trap itself beside it wasn't sought. Only the nearest neighbours are listed, so longer bonds may be left out. HSE06 often makes so wide a gap too narrow, by a few tenths of an eV or, in the widest, by over 2 eV, so levels may lie further from one edge or both than is given, and one just inside the true gap may be missed. The edges' error also passes into the formation energies of charged states, and of those with a shallow or localised carrier.", "The remaining notes are on the crystal's structure and ground state.", "The gap in r²SCAN is typically 20 to 30% too narrow, by our tests."], "caution": "Some of these results are doubtful; see the notes after them.", "values": {"host_band_gap_eV": 7.78, "stable_charges": [1, 0, -1, -2], "transition_levels": [{"charges": "+1/0", "above_valence_band_eV": 1.22, "below_conduction_band_eV": 6.56, "kind": "hole localised at the defect"}, {"charges": "0/-1", "above_valence_band_eV": 4.62, "below_conduction_band_eV": 3.16}, {"charges": "-1/-2", "above_valence_band_eV": 5.2, "below_conduction_band_eV": 2.58}], "formation_energy_with_fermi_level_at_valence_band_top_eV": {"+1": 1.7, "0": 2.92, "-1": 7.54, "-2": 12.73}, "formation_energy_with_fermi_level_in_mid_gap_eV": 2.92, "growth_for_these_energies": {"favours_the_defect": "most", "chemical_potentials_from_elements_at_0_K_eV": {"Pb": -1.69, "Si": -6.86}, "in_equilibrium_with": ["O₂ gas at 1000 K and 1 bar", "solid PbSiO₃ from the Materials Project"]}, "unpaired_electrons": {"+1": 1, "0": 0, "-1": 1, "-2": 0}, "capture_of_a_carrier": {"charge_before": -1, "captures": "hole", "zero_phonon_line_eV": 4.62, "relaxation_energy_eV": 1.23, "mean_phonon_energy_meV": 81, "huang_rhys_factor": 15.2, "classical_barrier_to_nonradiative_capture_eV": 2.32, "emission_peak_if_radiative_eV": 3.39, "emission_width_at_300_K_eV": 0.78}}, "structure": {"cell": {"a": 4.923, "c": 5.418}, "sites": [["Si", "3a", 0.4693, 0, "2/3"], ["O", "6c", 0.1448, 0.7315, 0.5483]], "relaxed_in": "r²SCAN", "starting_structure": "a measured one from the Crystallography Open Database"}, "ground_state": {"method": "r²SCAN", "program": "our DFT code", "energy_above_hull_meV_per_atom": 0, "magnetic_order": "none"}, "notes_on_the_results": {"notes": ["Aligned by the mean electrostatic potential, HSE06's valence-band top lies 0.88 eV below r²SCAN's, and its conduction-band bottom 0.30 eV above r²SCAN's, whose gap is 6.60 eV with the supercell's settings. Unless it is said below, a deep level stays put while those edges move, so its depth changes by that edge's shift.", "With r²SCAN, VASP also relaxed the states that are stable or nearly so in a larger supercell, of 162 atoms whose images lie 13.8 Å apart, and corrected them likewise. That changed their energies by −0.06 eV at +1 with the hole trapped, −0.05 eV at 0, −0.08 eV at −1 and +0.10 eV at −2. The results include those changes, while the structures, the relaxation that follows a capture and any other state's energy are the first cell's. Counting from the valence-band top, the first cell alone gave (+1/0) at 1.20 eV; (0/−1) at 4.66 eV; (−1/−2) at 5.02 eV. A still larger cell might move (−1/−2) by up to as much again, either way.", "At the level (+1/0) the hole is localised on a single O (one with 1 Pb and 1 Si neighbours). Its energy is taken from the orbital that it empties, in the distorted cell with that orbital filled, since r²SCAN would spread it out, and moves with the valence-band top from r²SCAN to HSE06.", "At a charge of 0, it has 4 O at 2.02 Å, where Si had 4 O at 1.61 Å. At a charge of −1, with one unpaired electron and 94% of the atoms' spin on one Pb and four O, it has 4 O at 2.13 to 2.18 Å, where Si had 4 O at 1.61 Å, and lies 0.3 Å off the site, and 3 O atoms have moved 0.6 to 0.8 Å away from the defect's site. At a charge of −2, it has 4 O at 2.21 to 2.48 Å, where Si had 4 O at 1.61 Å, and lies 0.6 Å off the site, and one O atom has moved 1.5 Å away from the defect's site. At a charge of +1 the defect has the localised hole. 86% of its orbital is on one O, with 7% on another O nearby. The first O's bond to Si, of 1.62 Å, lengthens by 0.05 Å, and its bond to Pb, of 2.03 Å, lengthens by 0.29 Å. The angle between those two bonds opens from 123° to 139°.", "At a charge of −1 the defect can capture a hole from the valence-band top, which frees 4.62 eV. The atoms then move, by 3.7 amu^½ Å in mass-weighted distance, and give 1.23 eV to phonons, so the emission peaks at 3.39 eV. Of that relaxation, 0.37 eV is the correction for the cell's size, mostly for the ions' polarisation beyond it. The motion and its forces are only those within the cell. By the forces that set off that motion, the phonons' mean energy is 81 meV, and so the Huang–Rhys factor is 15. That makes the band 0.75 eV wide at half its height in the cold, and 0.78 eV at 300 K. The two states' parabolas cross 2.3 eV up, which is the classical barrier to capture without light. Any error in HSE06's gap passes into these energies. Stiff modes rule the phonons' mean energy, so the Huang–Rhys factor is a lower bound. The hole is taken from its band's edge, though by this method it first traps itself in this crystal, by 0.68 eV, which would lower the zero-phonon line by as much. In our tests in GaN, this method's emission peaks were 0.15 to 0.9 eV too low.", "At a charge of +2 and −2 at least one starting structure didn't settle, or rearranged the whole cell, and is left out. Spin–orbit coupling is left out, and could move a level in the 6p shell of Pb by half an eV or more, though hardly one in its 6s shell.", "By this method a hole also traps itself in the perfect crystal, by 0.68 eV, so no more than the rest of its depth binds it to the defect.", "With the Fermi level at the valence-band top, the formation energy is 3.38 eV at a charge of +2. By these runs that charge is never stable, and in a larger cell the defect may not keep it.", "O₂ is taken as no richer than at 1000 K and 1 bar, and all else is at 0 K. With the Fermi level less than 1.41 eV below the conduction-band bottom its energy is below zero, so it would form until it had pushed the Fermi level back. The supercell's shape and volume were held, and the strain around this Pb reaches its images, so the formation energies may be too high or too low.", "This defect has settled charges or levels only in r²SCAN, so no other functional confirms them."]}, "run_times": {"this_property": ["Our DFT code, r²SCAN single point (9 atoms, 5×5×5 k-mesh): 3 s on 4 vCPUs (AMD EPYC).", "Our DFT code, HSE06 single point with band energies (9 atoms, 4×4×4 k-mesh, bands at 3 k-points): 11 s on 16 vCPUs (AMD EPYC).", "Our DFT code, r²SCAN single point with band energies (9 atoms, 180 k-points, bands at 4 k-points): 4 s on 4 vCPUs (AMD EPYC).", "Our DFT code, r²SCAN DFPT Γ-point phonons, permittivity and Born charges with their ground state (9 atoms, 5×5×5 k-mesh, further k-points of its own for the field's response): 11 s on 16 vCPUs (AMD EPYC).", "pydefect, finite-size charge corrections, 31 runs: 2 to 4 s each on 4 vCPUs (AMD EPYC), summing to 73 s.", "Its runs, timed or not, include those on the perfect crystal, and any on an element, but not those behind its hull of competing phases."]}}